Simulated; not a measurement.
{"formula": "GeSi3", "space_group": "P-4m2", "property": "a dopant's or impurity's charge states, levels and formation energy", "of": {"defect": "Ca on Si's site", "site": ["Si", "2g", 0, 0.5, 0.2549]}, "series": ["Guests on Si's site in GeSi3 (P-4m2)", "Ca on Si's site in different crystals"], "results": {"r²SCAN": {"method": {"name": "r²SCAN supercell at one k-point, searched from several starting structures in PBEsol, corrected for its size, and set against HSE06's band edges, with the energies of the states that are stable or nearly so from a larger supercell of 96 atoms at four k-points", "program": "VASP 6.6.1 for the supercells and the alignment of the band edges, and our DFT code for the host's permittivities, gap in HSE06 and competing phases, with our own scripts for the search, the relaxations and the size correction", "known_error": "As it's run here, against 16 measured levels of s and p elements on a site (12 in Si or Ge), this method was 0.09 eV off on average, or 7% of the gap (34% at worst), where guessing mid-gap is 31% off. That passed our mark. It gave no value for 2 more. For impurities of all sorts it missed our pass mark in Ge, since it lacked over a fifth of the levels and it often mistook the change from one guest to another: 29 levels were 24% of the gap off on average, and mostly too high. The tests of the method as it's run here weren't blind: the calculation, and our rules for which values count, were refined after results on those cases had been seen, though nothing was fitted to them. Formation energies were checked only for 8 interstitial 3d metals in Si, and were 0.43 eV (16%) from measured ones on average, and mostly too low.", "formation_energies": "They are VASP's, all lowered by 0.02 eV, which is our DFT code's difference from it on single points at a charge of 0, each with its own elements. That is because VASP's PAW files here are lighter."}, "values": {"host_band_gap_in_HSE06_eV": 0.92, "stable_charges": [0, -1, -2], "further_charges_may_be_stable": true, "transition_levels": [{"charges": "0/-1", "above_valence_band_eV": null, "below_conduction_band_eV": null}, {"charges": "-1/-2", "above_valence_band_eV": 0.83, "below_conduction_band_eV": 0.09}], "formation_energy_with_fermi_level_at_valence_band_top_eV": {"0": null, "-1": 4.84, "-2": 5.67}, "formation_energy_with_fermi_level_in_mid_gap_eV": null, "growth_for_these_energies": {"favours_the_defect": "most", "chemical_potentials_from_elements_at_0_K_eV": {"Ca": -1.65, "Si": 0.0}, "in_equilibrium_with": ["the phases into which the crystal would decompose, in its place", "elemental Ge", "elemental Si", "solid CaGe₂ from the Materials Project"]}, "unpaired_electrons": {"0": null, "-1": 1, "-2": 0}}, "bader_charges": {"method": "Bader's partition of r²SCAN's density in our DFT code, on VASP's structures and spins, in units of e. They are usually much smaller than formal charges.", "doubt": "For this defect, or for many in silicon, our DFT code warned of the partition, or left some electrons in basins without a nucleus. So all these charges may be far off.", "by_the_cell's_charge": {"0": {"guest": 1.37, "atom_that_it_replaces": 0.17, "nearest_neighbours": [{"element": "Ge", "count": 2, "mean_charge": -0.61, "in_the_perfect_crystal": -0.37}, {"element": "Si", "count": 4, "mean_charge": -0.04, "in_the_perfect_crystal": 0.1}]}, "−1": {"guest": 1.37, "atom_that_it_replaces": 0.17, "nearest_neighbours": [{"element": "Ge", "count": 2, "mean_charge": -0.57, "in_the_perfect_crystal": -0.37}, {"element": "Si", "count": 5, "mean_charge": -0.04, "in_the_perfect_crystal": 0.12}]}, "−2": {"guest": 1.35, "atom_that_it_replaces": 0.17, "nearest_neighbours": [{"element": "Ge", "count": 2, "mean_charge": -0.43, "in_the_perfect_crystal": -0.37}, {"element": "Si", "count": 5, "mean_charge": -0.08, "in_the_perfect_crystal": 0.12}]}}}, "second_code": {"method": "Our DFT code repeated the stable states in r²SCAN as single points on VASP's structures and spins, with its own PAW files and its own energies of the elements. It then searched each for a lower electronic state, with the spin free and the atoms held. The structures, the band edges, any change in a larger supercell and any hydrogen-like estimate are taken from the first calculation, so those aren't checked.", "levels_above_valence_band": {"(−1/−2)": {"VASP_eV": 0.83, "dft_eV": 0.82, "difference_as_percent_of_the_gap": -1.3}}, "search_by_charge": {"0": "It found no state more than 0.05 eV lower.", "−1": "It found no state more than 0.05 eV lower.", "−2": "It found no state more than 0.05 eV lower."}}, "g0w0": {"method": "Our DFT code ran G₀W₀ from r²SCAN, without spin–orbit coupling, on the host's own cell, with a k-mesh of 4×4×3, and on the defect's closed shells, with the supercell's 48 sites and one k-point. A closed shell's quasiparticle gives the level with the atoms held, and our own code corrects that for the cell's size, taking its charge as a point. VASP's energy of the relaxation that follows is added where an electron leaves, and subtracted where one arrives. A level that takes several electrons at once is the mean of its steps. These levels weren't converged in the cell's size or checked against measurements, and a d or f level can depend strongly on the functional from which G₀W₀ starts.", "host's_gap_eV": 1.05, "levels": {"(−1/−2)": {"r²SCAN's_level_as_percent_of_HSE06's_gap": 90, "G₀W₀'s_level_above_its_valence_band_eV": 0.92, "as_percent_of_its_gap": 87, "steps": [{"from_charge": -2, "to_charge": -1, "G₀W₀'s_level_with_the_atoms_held_eV": 0.81, "r²SCAN's_relaxation_energy_eV": 0.08, "change_in_a_larger_supercell_eV": 0.02}]}}}}, "HSE06": {"method": {"name": "HSE06 supercell at one k-point, with the atoms relaxed from where r²SCAN left them after a search in PBEsol, and corrected for its size, with r²SCAN's changes of energy in a larger supercell of 96 atoms at four k-points", "program": "Our DFT code, after the semilocal runs in VASP 6.6.1, with our own scripts for the search, the relaxations and the size correction", "known_error": "As it's run here, against 18 measured levels of s and p elements on a site (13 in Si or Ge), this method was 0.08 eV off on average, or 9% of the gap (36% at worst), and mostly too high, where guessing mid-gap is 32% off. That passed our mark. For impurities of all sorts it missed our pass mark in Ge, since it lacked over a fifth of the levels and it often mistook the change from one guest to another: 30 levels were 24% of the gap off on average, and mostly too high. The tests of the method as it's run here weren't blind: the calculation, and our rules for which values count, were refined after results on those cases had been seen, though nothing was fitted to them."}, "values": {"host_band_gap_eV": 0.91, "stable_charges": null, "transition_levels": [{"charges": "+1/0", "above_valence_band_eV": null, "below_conduction_band_eV": null}, {"charges": "0/-1", "above_valence_band_eV": 0.4, "below_conduction_band_eV": 0.51}, {"charges": "-1/-2", "above_valence_band_eV": 0.75, "below_conduction_band_eV": 0.16}]}}, "DD-RSH-CAM": {"method": {"name": "DD-RSH-CAM supercell at one k-point, with the atoms relaxed from where r²SCAN left them after a search in PBEsol, and corrected for its size, with r²SCAN's changes of energy in a larger supercell of 96 atoms at four k-points", "program": "Our DFT code, after the semilocal runs in VASP 6.6.1, with our own scripts for the search, the relaxations and the size correction", "known_error": "As it's run here, against 16 measured levels of s and p elements on a site (13 in Si or Ge), this method was 0.10 eV off on average, or 10% of the gap (42% at worst), and mostly too high, where guessing mid-gap is 31% off. That passed our mark. It gave no value for 2 more. For impurities of all sorts it missed our pass mark in Ge, since it lacked over a fifth of the levels and it often mistook the change from one guest to another: 30 levels were 23% of the gap off on average, and mostly too high. The tests of the method as it's run here weren't blind: the calculation, and our rules for which values count, were refined after results on those cases had been seen, though nothing was fitted to them."}, "values": {"host_band_gap_eV": 0.86, "stable_charges": null, "transition_levels": [{"charges": "+1/0", "above_valence_band_eV": null, "below_conduction_band_eV": null}, {"charges": "0/-1", "above_valence_band_eV": 0.42, "below_conduction_band_eV": 0.44}, {"charges": "-1/-2", "above_valence_band_eV": 0.75, "below_conduction_band_eV": 0.11}]}}}, "explaining_quantities": {"about": "These are for the first supercell, and the charges that came out stable, except those whose energy is only an estimate. Each functional relaxes from the last one's structure, and stops once it's predicted to gain under 8 meV more (16 in r²SCAN, after its first step), so distances may be a few hundredths of an Å off its own minimum, or still the last one's. One k-point can split bonds that should be equal, by as much as 6% for a soft centre in a narrow gap, and so a splitting of that size doesn't show a real distortion. A guest's move off its site may be false too. Orbitals are Kohn–Sham ones at the supercell's one k-point, which misses the band edges, and count from that functional's own valence-band top with no correction for the cell's charge, so they aren't transition levels. The nearest atoms needn't all be bonded.", "host_band_edges_on_r²SCAN's_structure_with_the_mean_potentials_aligned": {"r²SCAN": {"valence_band_top_eV": 0.0, "conduction_band_bottom_eV": 0.57}, "HSE06": {"valence_band_top_eV": -0.23, "conduction_band_bottom_eV": 0.69}}, "host_static_permittivity_in_r²SCAN_principal_values": [12.4, 12.4, 12.4], "r²SCAN": {"moments_and_shares": "within VASP's atomic spheres", "nearest_atoms_of_the_replaced_atom_Å": {"Si": [2.36, 2.36], "Ge": [2.39, 2.39]}, "by_charge": {"0": {"is_settled": false, "nearest_atoms_Å": {"Si": [2.82, 2.87, 3.18, 3.21, 3.52], "Ge": [2.86, 2.96]}, "guest_off_its_site_Å": 0.98, "largest_move_of_a_host_atom_Å": 1.26, "the_cell's_moment_μB": 0, "highest_filled_orbital": {"eV": 0.04, "percent_on_the_guest": 5}, "lowest_empty_orbital": {"eV": 0.43, "percent_on_the_guest": 7}}, "-1": {"nearest_atoms_Å": {"Si": [2.85, 2.85, 3.21, 3.22, 3.36], "Ge": [2.86, 2.88]}, "guest_off_its_site_Å": 0.92, "largest_move_of_a_host_atom_Å": 1.38, "the_cell's_moment_μB": 1, "moment_on_the_guest_μB": 0.05, "highest_filled_orbital": {"eV": 0.17, "percent_on_the_guest": 7}, "lowest_empty_orbital": {"eV": 0.53, "percent_on_the_guest": 9}}, "-2": {"nearest_atoms_Å": {"Si": [2.83, 2.86, 3.11, 3.27, 3.33], "Ge": [2.84, 2.86]}, "guest_off_its_site_Å": 1.01, "largest_move_of_a_host_atom_Å": 1.46, "the_cell's_moment_μB": 0, "highest_filled_orbital": {"eV": 0.16, "percent_on_the_guest": 9}, "lowest_empty_orbital": {"eV": 1.11, "percent_on_the_guest": 5}}}}, "HSE06": {"moments_and_shares": "Hirshfeld's and Voronoi's, in our DFT code", "nearest_atoms_of_the_replaced_atom_Å": {"Si": [2.36, 2.36], "Ge": [2.39, 2.39]}, "by_charge": {"+1": {"is_settled": false, "nearest_atoms_Å": {"Si": [2.79, 2.89, 3.24, 3.26, 3.46], "Ge": [2.83, 3.0]}, "guest_off_its_site_Å": 0.97, "largest_move_of_a_host_atom_Å": 1.08, "the_cell's_moment_μB": 1, "moment_on_the_guest_μB": 0.06, "highest_filled_orbital": {"eV": -0.12, "percent_on_the_guest": 5}, "lowest_empty_orbital": {"eV": 0.59, "percent_on_the_guest": 8}}, "0": {"is_settled": false, "nearest_atoms_Å": {"Si": [2.83, 2.88, 3.19, 3.22, 3.5], "Ge": [2.88, 2.95]}, "guest_off_its_site_Å": 0.98, "largest_move_of_a_host_atom_Å": 1.25, "the_cell's_moment_μB": 0, "highest_filled_orbital": {"eV": 0.09, "percent_on_the_guest": 4}, "lowest_empty_orbital": {"eV": 0.73, "percent_on_the_guest": 7}}, "-1": {"is_settled": false, "nearest_atoms_Å": {"Si": [2.84, 2.84, 3.21, 3.22, 3.35], "Ge": [2.88, 2.89]}, "guest_off_its_site_Å": 0.92, "largest_move_of_a_host_atom_Å": 1.38, "the_cell's_moment_μB": 1, "moment_on_the_guest_μB": 0.1, "highest_filled_orbital": {"eV": 0.18, "percent_on_the_guest": 6}, "lowest_empty_orbital": {"eV": 0.89, "percent_on_the_guest": 8}}, "-2": {"is_settled": false, "nearest_atoms_Å": {"Ge": [2.81, 2.86], "Si": [2.81, 2.83, 3.12, 3.29, 3.33]}, "guest_off_its_site_Å": 0.99, "largest_move_of_a_host_atom_Å": 1.44, "the_cell's_moment_μB": 0, "highest_filled_orbital": {"eV": 0.1, "percent_on_the_guest": 7}, "lowest_empty_orbital": {"eV": 1.48, "percent_on_the_guest": 3}}}}, "DD-RSH-CAM": {"moments_and_shares": "Hirshfeld's and Voronoi's, in our DFT code", "nearest_atoms_of_the_replaced_atom_Å": {"Si": [2.36, 2.36], "Ge": [2.39, 2.39]}, "by_charge": {"+1": {"is_settled": false, "nearest_atoms_Å": {"Si": [2.79, 2.89, 3.23, 3.24, 3.45], "Ge": [2.84, 3.0]}, "guest_off_its_site_Å": 1.0, "largest_move_of_a_host_atom_Å": 1.1, "the_cell's_moment_μB": 1, "moment_on_the_guest_μB": 0.06, "highest_filled_orbital": {"eV": -0.09, "percent_on_the_guest": 5}, "lowest_empty_orbital": {"eV": 0.57, "percent_on_the_guest": 6}}, "0": {"is_settled": false, "nearest_atoms_Å": {"Si": [2.83, 2.87, 3.17, 3.2, 3.49], "Ge": [2.89, 2.96]}, "guest_off_its_site_Å": 1.0, "largest_move_of_a_host_atom_Å": 1.27, "the_cell's_moment_μB": 0, "highest_filled_orbital": {"eV": 0.04, "percent_on_the_guest": 4}, "lowest_empty_orbital": {"eV": 0.77, "percent_on_the_guest": 6}}, "-1": {"is_settled": false, "nearest_atoms_Å": {"Si": [2.84, 2.84, 3.19, 3.21, 3.33], "Ge": [2.88, 2.89]}, "guest_off_its_site_Å": 0.94, "largest_move_of_a_host_atom_Å": 1.4, "the_cell's_moment_μB": 1, "moment_on_the_guest_μB": 0.1, "highest_filled_orbital": {"eV": 0.18, "percent_on_the_guest": 6}, "lowest_empty_orbital": {"eV": 0.89, "percent_on_the_guest": 8}}, "-2": {"is_settled": false, "nearest_atoms_Å": {"Si": [2.81, 2.83, 3.1, 3.28, 3.32], "Ge": [2.82, 2.86]}, "guest_off_its_site_Å": 1.01, "largest_move_of_a_host_atom_Å": 1.46, "the_cell's_moment_μB": 0, "highest_filled_orbital": {"eV": 0.09, "percent_on_the_guest": 7}, "lowest_empty_orbital": {"eV": 1.41, "percent_on_the_guest": 3}}}}}, "structure": {"host": {"relaxed_in": "r²SCAN", "relaxed_by": "our DFT code", "cell": {"a": 3.886, "c": 5.493}, "sites": [["Ge", "1a", 0, 0, 0], ["Si", "1c", 0.5, 0.5, 0.5], ["Si", "2g", 0, 0.5, 0.2549]], "starting_structure": "an ordered model of a disordered alloy, made by putting other elements into a structure from the Materials Project or the Crystallography Open Database and relaxing it with the learned potential PET-OMat"}, "defect_in_r²SCAN": {"supercell_vectors_Å": [[-3.886, -7.771, -5.493], [3.886, -7.771, 5.493], [-7.771, 3.886, 5.493]], "the_16_nearest_atoms_from_the_guest_by_charge_Å": {"0, not settled": [["Si", -2.16, -0.49, 1.75], ["Ge", 0.88, 1.77, -2.07], ["Si", 2.64, -0.4, 1.04], ["Ge", 0.8, -2.24, -1.76], ["Si", -1.22, 1.55, 2.5], ["Si", -3.16, -0.46, -0.38], ["Si", 0.82, 3.4, -0.33], ["Si", -1.11, -2.46, 2.41], ["Si", -1.14, 3.4, 1.01], ["Si", -1.16, 1.51, -3.22], ["Ge", -3.06, 1.52, -1.75], ["Si", 2.78, 1.49, 2.39], ["Si", -1.12, -2.44, -3.16], ["Ge", 0.83, 1.53, 3.78], ["Ge", -3.04, -2.43, -1.74], ["Si", 0.82, -4.22, -0.36]], "-1": [["Si", 2.69, -0.11, 0.95], ["Si", -2.28, -0.16, 1.7], ["Ge", 0.83, 1.85, -2.02], ["Ge", 0.79, -2.02, -1.9], ["Si", -3.16, -0.16, -0.51], ["Si", -1.21, 1.86, 2.34], ["Si", -1.17, -2.15, 2.3], ["Si", 0.79, 3.67, -0.46], ["Si", -1.15, 1.81, -3.32], ["Si", -1.16, 3.73, 0.89], ["Si", 2.77, 1.78, 2.29], ["Ge", -3.07, 1.8, -1.88], ["Si", 0.81, -3.95, -0.47], ["Si", -1.15, -2.16, -3.28], ["Si", 2.78, -2.05, 2.25], ["Ge", 0.81, 1.82, 3.66]], "-2": [["Si", -1.93, -0.95, 1.84], ["Ge", 0.03, -2.68, -0.95], ["Si", 2.01, -0.89, 1.82], ["Ge", 0.06, 2.21, -1.81], ["Si", 0.04, 3.07, 0.48], ["Si", -1.96, 1.03, -2.42], ["Si", 2.07, 1.0, -2.41], ["Si", -1.93, 0.99, 3.16], ["Si", 2.05, 1.02, 3.14], ["Si", -1.91, 2.95, 1.82], ["Si", 1.98, 2.95, 1.79], ["Si", -3.85, -0.93, 0.5], ["Ge", -3.84, 1.01, -0.92], ["Si", 3.95, -0.9, 0.52], ["Ge", 3.95, 1.02, -0.92], ["Si", -1.88, -2.9, -2.37]]}}}, "notes": {"on all the methods": ["Charges from +2 to −2 were calculated, in a supercell of 48 atoms whose images lie 10.3 Å apart. There, at one mean-value k-point, away from Γ, VASP relaxed 107 defect structures with PBEsol, and then, with r²SCAN, the best at each charge that the defect held. A relaxation stops, often at its first step in the second functional, once it is predicted to gain under 4 meV more in the first or 8 meV in the second (16 after its first step), and that gain is counted. One that runs out of steps may have up to 50 meV left. The size correction (after Kumagai and Oba) uses a static permittivity of 12.4. Of the structures in PBEsol, 60 began from random distortions on the reported site, at charges of +2, +1, 0, −1 and −2. Where PBEsol left other forms near the best there, the lowest few were relaxed in r²SCAN too. Last, three in PBEsol began from the best structure of a nearby charge. That stage found no clearly lower state that is counted. Since the first supercell's size can decide between close structures, six more of them, at charges of 0, −1 and −2, were relaxed in r²SCAN in a larger one too. No clearly lower state came of that. Each of two sites of Si had its own search through the charges. The numbers here are for the site Si2, on which the defect costs least in r²SCAN, to within 0.05 eV, at a charge of 0.", "The levels on the other site are only for information, and are from r²SCAN's energies in the first supercell, counted from HSE06's valence-band top. On Si1 it costs 0.36 eV more in mid-gap, and has (+1/0) at 0.22 eV; (0/−1) at 0.62 eV; (−1/−2) at 0.90 eV.", "Only the nearest neighbours are listed, so longer bonds may be left out.", "An element's sites are numbered in the order in which the structure lists them.", "Every value leaves out spin–orbit coupling, which in r²SCAN narrows the host's gap by 0.04 eV (7%).", "The host was relaxed with its symmetry kept. On a coarser k-mesh that both codes took, VASP's gap with the supercell's PAW files differs from our DFT code's in HSE06 by +0.010 eV (+1.1%), and in DD-RSH-CAM by +0.031 eV (+3.5%).", "DD-RSH-CAM's share of exact exchange comes from the electronic permittivity in r²SCAN, and wasn't made self-consistent. Fitted to the screening in the random-phase approximation on r²SCAN's bands, its inverse range is 1.23 Å⁻¹.", "The search can still miss a lower structure. In 91 settled defects of a random sample, twelve further random starting structures at each charge that they held lowered the least energy at some Fermi level by over 0.1 eV in 11, in r²SCAN's first supercell. The median of those falls was 0.4 eV (17% of the gap), and the largest 1.9 eV. Counting unstable charges too, 27 of 424 states fell by over 0.1 eV. This record's values include no such further random structures.", "To scale any error here, 0.1 eV is 11% of this crystal's gap in HSE06. The tests and other runs of ours that the methods' notes cite mostly used earlier builds of the programs."], "on r²SCAN": ["Aligned by the mean electrostatic potential, HSE06's valence-band top lies 0.23 eV below r²SCAN's, and its conduction-band bottom 0.12 eV above r²SCAN's, whose gap is 0.57 eV with the supercell's settings. Unless it is said below, a deep level stays put while those edges move, so its depth changes by that edge's shift.", "With r²SCAN, VASP also relaxed the states that are stable or nearly so in a larger supercell, of 96 atoms whose images lie 13.5 Å apart, and corrected them likewise. That changed their energies by +0.34 eV at +2, +0.29 eV at 0, +0.14 eV at −1 and +0.16 eV at −2. In that cell they and the perfect crystal were last relaxed with four k-points in place of one, which by itself changed their energies by up to 0.24 eV, except that a state with a trapped or a widely spread carrier kept one, and takes that change from a state without it. The results include those changes, while the structures and the relaxation that follows a capture are the first cell's. Any other charge takes the change of the nearest one that was repeated. Counting from the valence-band top, the first cell alone gave (0/−1) at 0.65 eV; (−1/−2) at 0.81 eV. Not all of that is settled. A still larger cell might move (0/−1) and the formation energy by up to as much again, either way.", "No positive state was found to be stable in the gap (though the crossing (+2/0) lies only 0.15 eV inside the valence band).", "At a charge of −2, it has 5 Si at 2.83 to 3.33 Å and 2 Ge at 2.85 Å, where Si had 2 Si at 2.36 Å and 2 Ge at 2.39 Å, and lies 1.0 Å off the site, and one Ge atom has moved 1.5 Å away from the defect's site. At a charge of −1, with one unpaired electron and 48% of the atoms' spin on two Ge, it has 5 Si at 2.85 to 3.36 Å and 2 Ge at 2.87 Å, where Si had 2 Si at 2.36 Å and 2 Ge at 2.39 Å, and lies 0.9 Å off the site, and one Si atom has moved 1.4 Å away from the defect's site. At a charge of 0, it has 4 Si at 2.82 to 3.21 Å and 2 Ge at 2.86 to 2.96 Å, where Si had 2 Si at 2.36 Å and 2 Ge at 2.39 Å, and lies 1.0 Å off the site, and one Si atom has moved 1.3 Å away from the defect's site.", "These energies put the crystal 8 meV per atom above its competing phases of other formulas, which is within the functional's error, so it is taken as level with them, which narrows the chemical potentials' range or fixes them.", "At a charge of −1 the defect can capture a hole from the valence-band top, which frees 0.51 eV. Its luminescence isn't settled, since its level (0/−1) turns on whether one of its orbitals moves with a band edge, which is in doubt, so these numbers are only for information. The atoms then move, by 3.2 amu^½ Å in mass-weighted distance, and give 0.13 eV to phonons, so the emission peaks at 0.38 eV. By the forces that set off that motion, the phonons' mean energy is 26 meV, and so the Huang–Rhys factor is 5.0. That makes the band 0.14 eV wide at half its height in the cold, and 0.20 eV at 300 K. The two states' parabolas cross 0.27 eV up, which is the classical barrier to capture without light. Any error in HSE06's gap passes into these energies.", "The spin isn't settled, since in the first supercell, with two unpaired electrons the charge of 0 lies only about 0.05 eV higher than with none. That near the conduction-band bottom, and at so high a charge, (−1/−2) may not lie in the gap at all, given the error of the correction for the cell's size.", "These further numbers aren't settled. A state at a charge of +1 isn't counted, since a carrier is too loosely held for this method to be trusted on its energy. If it is counted, then by r²SCAN's own states, at +2, +1, 0, −1 and −2, (+1/0) lies 0.07 eV above the valence-band top. A carrier in a wide orbital is counted from its band edge there, and moves with it from r²SCAN to HSE06. The energy of so spread a hole depends on the cell. At its one k-point, the perfect crystal's highest filled level lies 0.22 eV below the valence-band top.", "These numbers aren't settled, and are only for information. With the Fermi level at the valence-band top, the formation energy came out at 4.64 eV at a charge of +2 and 4.33 eV at 0. Counted from the valence-band top, the runs put the level (0/−1) at 0.51 eV. In mid-gap the formation energy came out at 4.33 eV.", "The supercell's shape and volume were held, and the strain around this Ca reaches its images, so the formation energies may be too high or too low.", "The energy at a charge of 0 and the levels beside it aren't settled, since they turn on whether one of its orbitals shifts with a band edge from r²SCAN to HSE06. The level (−1/−2) lies inside r²SCAN's own conduction band, and would leave the gap if it moved with that edge to HSE06's.", "The chemical potentials rest on energies at 0 K in r²SCAN, by our DFT code, of the elements, the host and any competing phases, each relaxed within its symmetry and searched for lower magnetic states in small cells. Those phases were picked from lists of known and predicted crystals by earlier calculations and learned potentials' estimates, so one may have been missed. Unmeasured cells that seem to be only the host with a little of the guest weren't counted."], "on HSE06": ["Our DFT code then relaxed the perfect cell and seven of the defect's structures in HSE06, on the same lattice. The perfect cell's atoms hardly moved. The valence-band top and the gap of 0.91 eV are HSE06's by our DFT code for the crystal's own cell, whose atoms were relaxed likewise, but on a k-mesh and with its symmetry kept. That narrowed the gap by 0.01 eV.", "A carrier is widely spread in the hybrid. In so small a cell such a hole's exchange with itself and the size correction tend to make its level too deep, and it may really be shallow. The levels beside a charge of +1 aren't settled.", "At each structure's end our DFT code searched for a lower electronic state, with the net spin free. The atoms were held in that search, so it can miss a state that is lower only once they have moved. For the states that count it found none more than 0.03 eV lower.", "With r²SCAN, VASP also relaxed the states that are stable or nearly so in a larger supercell, of 96 atoms whose images lie 13.5 Å apart, and corrected them likewise. That changed their energies by +0.34 eV at +2, +0.29 eV at 0, +0.14 eV at −1 and +0.16 eV at −2. In that cell they and the perfect crystal were last relaxed with four k-points in place of one, which by itself changed their energies by up to 0.24 eV, except that a state with a trapped or a widely spread carrier kept one, and takes that change from a state without it. HSE06 wasn't run in that cell, and its energies at those charges are given the same changes. A still larger cell might move a level by up to as much again, either way. Any other charge takes the change of the nearest one that was repeated.", "As the Fermi level rises through the gap, the defect's charge seems to go from +1 to 0, then −1, then −2. (+1/0) isn't settled, and came out 0.23 eV above the valence-band top and 0.68 eV below the conduction-band bottom. (0/−1) lies 0.40 eV above the valence-band top and 0.51 eV below the conduction-band bottom. (−1/−2) lies 0.75 eV above the valence-band top and 0.16 eV below the conduction-band bottom.", "Counting from the valence-band top, the study from r²SCAN's energies, in HSE06's gap of 0.92 eV on r²SCAN's structure, has (0/−1) at 0.51 eV; (−1/−2) at 0.83 eV. Not all of that study's levels are settled.", "At a charge of −2, it has 2 Ge at 2.81 to 2.86 Å and 5 Si at 2.81 to 3.33 Å, where Si had 2 Si at 2.36 Å and 2 Ge at 2.39 Å, and lies 1.0 Å off the site, and one Ge atom has moved 1.4 Å away from the defect's site. At a charge of −1, with one unpaired electron and 42% of the atoms' spin on two Ge, it has 5 Si at 2.84 to 3.35 Å and 2 Ge at 2.88 Å, where Si had 2 Si at 2.36 Å and 2 Ge at 2.39 Å, and lies 0.9 Å off the site, and one Si atom has moved 1.4 Å away from the defect's site. At a charge of 0, it has 4 Si at 2.83 to 3.22 Å and 2 Ge at 2.88 to 2.95 Å, where Si had 2 Si at 2.36 Å and 2 Ge at 2.39 Å, and lies 1.0 Å off the site, and one Si atom has moved 1.3 Å away from the defect's site. At a charge of +1, with one unpaired electron and 47% of the atoms' spin on one Si and two Ge, it has 4 Si at 2.79 to 3.26 Å and 2 Ge at 2.83 to 3.00 Å, where Si had 2 Si at 2.36 Å and 2 Ge at 2.39 Å, and lies 1.0 Å off the site, and one Si atom has moved 1.1 Å away from the defect's site.", "The defect's own relaxation in HSE06 gained 0.02 eV at +2, 0.02 eV at +1, 0.01 eV at 0, 0.00 eV at −1 and 0.01 eV at −2. At a charge of +1 a carrier has a wide orbital, which in so small a cell gains up to 0.13 eV too much by exchange with itself, so it may be bound that much less.", "At a charge of 0 the defect can capture an electron from the conduction-band bottom, which frees 0.51 eV. The atoms then move, by 3.5 amu^½ Å in mass-weighted distance, and give 0.10 eV to phonons. By the forces that set off that motion, the phonons' mean energy is 29 meV. Any error in HSE06's gap passes into these energies. This hybrid's light, as it's calculated here, wasn't checked against measurement. In r²SCAN a larger supercell with four k-points makes the relaxation energy 162% higher. Neither cell's value is known to be right. This capture's own is the first cell's, so it and the distance, Huang–Rhys factor, barrier and emission that go with it can't be trusted. The zero-phonon line doesn't depend on it.", "That near the conduction-band bottom, and at so high a charge, (−1/−2) may not lie in the gap at all, given the error of the correction for the cell's size."], "on DD-RSH-CAM": ["Our DFT code then relaxed the perfect cell and seven of the defect's structures in DD-RSH-CAM, on the same lattice. The perfect cell's atoms hardly moved. The valence-band top and the gap of 0.86 eV are DD-RSH-CAM's by our DFT code for the crystal's own cell, whose atoms were relaxed likewise, but on a k-mesh and with its symmetry kept. That narrowed the gap by 0.03 eV. DD-RSH-CAM's share of exact exchange falls from 100% at short range to 8% at long range, which is the inverse of the crystal's electronic permittivity, and is half way between at 0.4 Å.", "A carrier is widely spread in the hybrid. In so small a cell such a hole's exchange with itself and the size correction tend to make its level too deep, and it may really be shallow. The levels beside a charge of +1 aren't settled.", "At each structure's end our DFT code searched for a lower electronic state, with the net spin free. The atoms were held in that search, so it can miss a state that is lower only once they have moved. For the states that count it found none more than 0.03 eV lower.", "With r²SCAN, VASP also relaxed the states that are stable or nearly so in a larger supercell, of 96 atoms whose images lie 13.5 Å apart, and corrected them likewise. That changed their energies by +0.34 eV at +2, +0.29 eV at 0, +0.14 eV at −1 and +0.16 eV at −2. In that cell they and the perfect crystal were last relaxed with four k-points in place of one, which by itself changed their energies by up to 0.24 eV, except that a state with a trapped or a widely spread carrier kept one, and takes that change from a state without it. DD-RSH-CAM wasn't run in that cell, and its energies at those charges are given the same changes. A still larger cell might move a level by up to as much again, either way. Any other charge takes the change of the nearest one that was repeated.", "As the Fermi level rises through the gap, the defect's charge seems to go from +1 to 0, then −1, then −2. (+1/0) isn't settled, and came out 0.17 eV above the valence-band top and 0.69 eV below the conduction-band bottom. (0/−1) lies 0.42 eV above the valence-band top and 0.44 eV below the conduction-band bottom. (−1/−2) lies 0.75 eV above the valence-band top and 0.11 eV below the conduction-band bottom.", "Counting from the valence-band top, the study from r²SCAN's energies, in HSE06's gap of 0.9 eV, has (0/−1) at 0.51 eV; (−1/−2) at 0.83 eV. That puts (0/−1) 0.42 eV and (−1/−2) 0.09 eV below HSE06's conduction-band bottom. Not all of that study's levels are settled.", "At a charge of −2, it has 5 Si at 2.81 to 3.32 Å and 2 Ge at 2.82 to 2.86 Å, where Si had 2 Si at 2.36 Å and 2 Ge at 2.39 Å, and lies 1.0 Å off the site, and one Ge atom has moved 1.5 Å away from the defect's site. At a charge of −1, with one unpaired electron and 41% of the atoms' spin on two Ge, it has 5 Si at 2.84 to 3.33 Å and 2 Ge at 2.89 Å, where Si had 2 Si at 2.36 Å and 2 Ge at 2.39 Å, and lies 0.9 Å off the site, and one Si atom has moved 1.4 Å away from the defect's site. At a charge of 0, it has 4 Si at 2.83 to 3.20 Å and 2 Ge at 2.89 to 2.96 Å, where Si had 2 Si at 2.36 Å and 2 Ge at 2.39 Å, and lies 1.0 Å off the site, and one Si atom has moved 1.3 Å away from the defect's site. At a charge of +1, with one unpaired electron and 42% of the atoms' spin on one Si and two Ge, it has 4 Si at 2.79 to 3.24 Å and 2 Ge at 2.84 to 3.00 Å, where Si had 2 Si at 2.36 Å and 2 Ge at 2.39 Å, and lies 1.0 Å off the site, and one Si atom has moved 1.1 Å away from the defect's site.", "The defect's own relaxation in DD-RSH-CAM gained 0.02 eV at +2, 0.02 eV at +1, 0.02 eV at 0, 0.01 eV at −1 and 0.01 eV at −2. At a charge of +1 a carrier has a wide orbital, which in so small a cell gains up to 0.16 eV too much by exchange with itself, so it may be bound that much less.", "At a charge of 0 the defect can capture an electron from the conduction-band bottom, which frees 0.44 eV. The atoms then move, by 3.7 amu^½ Å in mass-weighted distance, and give 0.11 eV to phonons. By the forces that set off that motion, the phonons' mean energy is 27 meV. Any error in DD-RSH-CAM's gap passes into these energies. This hybrid's light, as it's calculated here, wasn't checked against measurement. In r²SCAN a larger supercell with four k-points makes the relaxation energy 162% higher. Neither cell's value is known to be right. This capture's own is the first cell's, so it and the distance, Huang–Rhys factor, barrier and emission that go with it can't be trusted. The zero-phonon line doesn't depend on it.", "That near the conduction-band bottom, and at so high a charge, (−1/−2) may not lie in the gap at all, given the error of the correction for the cell's size."]}, "run_times": ["HSE06 single point, with a search for lower states, in our DFT code, 2 runs (48 atoms): 65 to 125 s each on 8 vCPUs (AMD EPYC).", "HSE06 relaxation, with a search for lower states, in our DFT code, 8 runs (48 atoms): 29 to 1,195 s each on 8 vCPUs (AMD EPYC, Intel Xeon).", "HSE06 band edges of the host in our DFT code (4 atoms): 4 s on 16 vCPUs (AMD EPYC).", "HSE06 relaxation of the host's own cell in our DFT code (4 atoms): 11 s on 8 vCPUs (Intel Xeon).", "HSE06 band edges of the host in our DFT code (4 atoms): 14 s on 8 vCPUs (Intel Xeon).", "DD-RSH-CAM single point, with a search for lower states, in our DFT code, 2 runs (48 atoms): 68 to 271 s each on 8 vCPUs (AMD EPYC).", "DD-RSH-CAM relaxation, with a search for lower states, in our DFT code, 8 runs (48 atoms): 33 to 1,533 s each on 8 vCPUs (AMD EPYC, Intel Xeon).", "DD-RSH-CAM band edges of the host in our DFT code (4 atoms): 4 s on 16 vCPUs (AMD EPYC).", "DD-RSH-CAM relaxation of the host's own cell in our DFT code (4 atoms): 11 s on 8 vCPUs (AMD EPYC).", "DD-RSH-CAM band edges of the host in our DFT code (4 atoms): 12 s on 8 vCPUs (Intel Xeon).", "HSE06 single point of a reference in our DFT code, 2 runs (1 to 2 atoms): 7 to 12 s each on 8 vCPUs (AMD EPYC).", "r²SCAN single point, with a search for lower states, in our DFT code, 4 runs (48 atoms): 25 to 101 s each on 8 vCPUs (AMD EPYC, Intel Xeon).", "r²SCAN single point of a reference in our DFT code, 2 runs (1 to 2 atoms): 2 to 4 s each on 8 vCPUs (AMD EPYC).", "G₀W₀ of the host in our DFT code (4 atoms): 14 s on 16 vCPUs (Intel Xeon).", "G₀W₀ of a doped supercell in our DFT code (48 atoms): 30 s on 16 vCPUs (Intel Xeon)."]}